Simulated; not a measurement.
{"formula": "Sr2CaMoO6", "space_group": "P2_1/c", "property": "point defect", "of": {"defect": "Tm on Ca's site"}, "method": {"name": "r²SCAN supercell at one k-point, searched from several starting structures in PBEsol, corrected for its size, and set against HSE06's band edges, with the 4f electrons of Tm held in the core, as many as Tm³⁺ has", "program": "VASP 6.6.1, with our DFT code for the band edges and the permittivity, and pydefect 0.10.1 for the correction", "known_error": "This sort of defect wasn't checked systematically, but donors' levels deeper than 0.1 eV were 0.4 eV from measured ones on average, and anion vacancies' 0.6 eV; any level at which the 4f shell of Tm gains or loses an electron is missing, and so is any charge that needs one; formation energies were 0.5 eV off for Schottky and Frenkel pairs, nearly all in halides, and a like calculation of neutral oxygen vacancies was 0.8 eV off."}, "notes": ["Charges from +1 to −1 were calculated, in a supercell of 80 atoms whose images lie 11.5 Å apart. There, at one mean-value k-point, away from Γ, VASP relaxed ten defect structures with PBEsol, and then, with r²SCAN, the best at each charge that the defect held. A relaxation stops, often at its first step in the second functional, once it is predicted to gain under 4 meV more in the first or 8 meV in the second, and that gain is counted. One that runs out of steps may have up to 50 meV left. The size correction (after Kumagai and Oba) uses a static permittivity of 21 to 25 by axis.", "Only the nearest neighbours are listed, so longer bonds may be left out. In such a compound of Mo, HSE06's gap may be too wide as well as too narrow, and the levels' depths err with it. The edges' error also passes into the formation energies of charged states, and of those with a shallow or localised carrier.", "The remaining notes are on the crystal's structure and ground state.", "The gap in r²SCAN is typically 20 to 30% too narrow, by our tests."], "caution": "Some of these results are doubtful; see the notes after them.", "values": {"host_band_gap_eV": 3.78, "stable_charges": [1, 0], "further_charges_may_be_stable": true, "transition_levels": [{"charges": "+1/0", "above_valence_band_eV": 3.18, "below_conduction_band_eV": 0.6, "kind": "electron localised at the defect"}], "formation_energy_with_fermi_level_at_valence_band_top_eV": {"+1": -3.51, "0": -0.33}, "formation_energy_with_fermi_level_in_mid_gap_eV": -1.62, "growth_for_these_energies": {"favours_the_defect": "most", "chemical_potentials_from_elements_at_0_K_eV": {"Tm": -4.77, "Ca": -3.04}, "in_equilibrium_with": ["solid Sr₂TmMoO₆ (structure by analogy)"]}, "unpaired_electrons_outside_4f_shells": {"+1": 0, "0": 1}, "capture_of_a_carrier": {"charge_before": 0, "captures": "hole", "zero_phonon_line_eV": 3.18, "relaxation_energy_eV": 0.76, "mean_phonon_energy_meV": 76, "huang_rhys_factor": 10.0, "classical_barrier_to_nonradiative_capture_eV": 1.91, "emission_peak_if_radiative_eV": 2.42, "emission_width_at_300_K_eV": 0.6}}, "structure": {"cell": {"a": 5.749, "b": 5.871, "c": 9.979, "beta": 124.98}, "sites": [["Sr", "4e", 0.2583, 0.044, 0.7486], ["Ca", "2a", 0, 0, 0], ["Mo", "2d", 0.5, 0, 0.5], ["O", "4e", 0.191, 0.0268, 0.2733], ["O", "4e", 0.2714, 0.687, 0.04], ["O", "4e", 0.3644, 0.2322, 0.0475]], "relaxed_in": "r²SCAN", "starting_structure": "a measured one from the Crystallography Open Database"}, "ground_state": {"method": "r²SCAN", "program": "our DFT code", "energy_above_hull_meV_per_atom": 0, "magnetic_order": "none"}, "notes_on_the_results": {"notes": ["Its formation energy is below zero at every Fermi level, so either the crystal takes up this defect in bulk, or a competing phase that would limit it isn't listed.", "Aligned by the mean electrostatic potential, HSE06's valence-band top lies 0.74 eV below r²SCAN's, and its conduction-band bottom 0.27 eV above r²SCAN's, whose gap is 2.78 eV with the supercell's settings. Unless it is said below, a deep level stays put while those edges move, so its depth changes by that edge's shift.", "At the level (+1/0) the electron is localised on a single Mo (one with 6 O neighbours). Its energy is taken from the orbital that it fills, in the distorted cell with that orbital empty, since r²SCAN would spread it out, and moves with the conduction-band bottom from r²SCAN to HSE06. It isn't known whether the defect can turn negative, since no starting structure put a second electron into the first one's distortion.", "At a charge of +1, it has 6 O at 2.22 Å, where Ca had 6 O at 2.30 Å. At a charge of 0 the defect has the localised electron. 70% of its orbital is on one Mo. The Mo's 6 bonds to O, of 1.90 to 1.99 Å, lengthen by between 0.00 and 0.07 Å.", "At a charge of 0 the defect can capture a hole from the valence-band top, which frees 3.18 eV. The atoms then move, by 2.2 amu^½ Å in mass-weighted distance, and give 0.76 eV to phonons, so the emission peaks at 2.42 eV. Of that relaxation, 0.32 eV is the correction for the cell's size, mostly for the ions' polarisation beyond it. The motion and its forces are only those within the cell. By the forces that set off that motion, the phonons' mean energy is 76 meV, and so the Huang–Rhys factor is 10. That makes the band 0.57 eV wide at half its height in the cold, and 0.60 eV at 300 K. The two states' parabolas cross 1.9 eV up, which is the classical barrier to capture without light. Any error in HSE06's gap passes into these energies. Stiff modes rule the phonons' mean energy, so the Huang–Rhys factor is a lower bound. This isn't the light of a transition within Tm's own d or f shells, which wasn't calculated. The hole is taken from its band's edge, though by this method it first traps itself in this crystal, by 0.89 eV, which would lower the zero-phonon line by as much. In our tests in GaN, this method's emission peaks were 0.15 to 0.9 eV too low.", "The 4f electrons of Tm are held in the core, so any band edge, level or trapping that they would bring is left out. At a charge of −1 the extra electrons spread widely from each of the search's usual starting structures that settled in PBEsol, whose conduction band lies too low. So four distorted starting structures were relaxed again at a k-point where that band lies 0.11 eV higher. None gave a settled structure with those electrons localised in the gap. A DX centre isn't ruled out.", "By this method an electron also traps itself in the perfect crystal, by 0.35 eV, so no more than the rest of its depth binds it to the defect.", "O₂ is taken as no richer than at 1000 K and 1 bar, and all else is at 0 K. With the Fermi level less than 3.51 eV above the valence-band top its energy is below zero, so it would form until it had pushed the Fermi level back."]}, "run_times": {"this_property": ["Our DFT code, r²SCAN single point (20 atoms, 36 k-points): 19 s on 4 vCPUs (AMD EPYC).", "Our DFT code, HSE06 single point with band energies (20 atoms, 36 k-points, bands at 6 k-points): 3.0 min on 16 vCPUs (AMD EPYC).", "Our DFT code, r²SCAN single point with band energies (20 atoms, 64 k-points, bands at 4 k-points): 29 s on 4 vCPUs (AMD EPYC).", "Our DFT code, r²SCAN DFPT Γ-point phonons, permittivity and Born charges with their ground state (20 atoms, 60 k-points, further k-points of its own for the field's response): 63 s on 16 vCPUs (AMD EPYC).", "pydefect, finite-size charge corrections, 14 runs: 2 to 3 s each on 4 vCPUs, summing to 32 s.", "Its runs, timed or not, include those on the perfect crystal, and any on an element, but not those behind its hull of competing phases."]}}